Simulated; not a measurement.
{"material": "Im-3m Nb(100) on P4/mmm BaNb₄O₆(001)", "family": "joints between two conductors", "design": {"substrate": "BaNb4O6", "film": "Nb", "fit": 1}, "method": "One abrupt interface between two stoichiometric slabs in vacuum, at 0 K, with the film strained to the substrate. Indices are on the axes of each space group's standard setting. Each crystal was relaxed beforehand in r²SCAN+rVV10 in VASP. The learned potential PET-MAD ranked its faces and endings, and with D3 chose the arrangement, and but for magnetic metals and some other magnets set the film's thinning and inner displacements and each slab's far face, which DFT holds as they are. r²SCAN+rVV10 in our DFT code (PAW, 480 eV, dipole correction) relaxed up to 6 Å on each side of the interface, and the same atoms of each slab alone, for up to three pairs of endings. The values are those of the pair with the highest work of separation less the cost of its two cuts, which is the potential's less what the bare slabs gain in DFT.", "check_against_measurements": {"summary": "The works were compared with published values for 30 pairs. The 6 pairs of solid elements, whose values rest on estimated surface energies, were 0.27 J/m² off (root mean square), but the 24 of a metal on a carbide, nitride or boride, mostly measured as liquid drops and then raised by 28% (the median by which the solid metals' calculated surface energies exceed their liquids' measured surface tensions), were 1.3 J/m² too high on average, and their differences hardly beat predicting none (1.15 against 1.26 J/m²). The work functions of 41 faces, nearly all of elements, were 0.31 eV off, and 0.11 eV too low on average. Works between other compounds, and the distance, are unchecked. About a fifth of the library was added after this comparison: most of its magnets, ordered alloys and semimetals, every crystal of over 24 atoms, and those with Pr, Nd or a noble gas.", "properties": {"work of separation": {"bar": "missed, with an error in a change of 1.18 J/m², against a bar of 0.45 and 1.44 for predicting no change", "least_change_taken_as_resolved": "1.45 J/m²"}, "contact potential": {"bar": "missed, with an error in a change of 0.41 eV, against a bar of 0.30 and 0.82 for predicting no change", "least_change_taken_as_resolved": "0.45 eV"}}}, "warnings": ["Nothing tests whether the two crystals would react, or whether this interface could be grown. Other faces, endings or oxygen contents can give very different values."], "substrate": {"formula": "BaNb4O6", "space_group": "P4/mmm", "lattice_lengths_A": [4.181, 4.181, 8.195], "face": "(001)", "cells_in_the_ending": 1, "outer_planes_before_relaxing": "NbO₂, Nb₂O at 2.1 Å", "bare_work_function_eV": 3.16}, "film": {"formula": "Nb", "space_group": "Im-3m", "lattice_lengths_A": [3.294, 3.294, 3.294], "face": "(100)", "cells_in_the_ending": 1, "outer_planes_before_relaxing": "Nb, Nb at 1.6 Å", "note": "The lattice lengths are the unstrained crystal's, and the bare levels the strained film's.", "bare_work_function_eV": 3.63}, "fit": "8 cells of Nb(100) on 5 of BaNb₄O₆(001), with [011] along [120], in 87.4 Å² and 166 atoms; the film is strained by +0.3% and +0.3% in the plane and −0.3% along its normal", "values": {"work_of_separation_J_per_m2": 2.46, "shortest_distance_across_A": 2.17, "contact_potential_eV": 0.47}, "standard_errors": {}, "definitions": {"work_of_separation_J_per_m2": "The energy to part the interface into two relaxed slabs, with the film still strained.", "shortest_distance_across_A": "The shortest distance between an atom of the substrate and one of the film.", "contact_potential_eV": "The film's work function less the substrate's, on the bare faces that join."}, "search": ["the learned potential PET-MAD, with D3's dispersion, relaxed 32 placings of 2 pairs of endings, and has a work of separation of 2.63 J/m² for this one", "BaNb₄O₆ ends, before relaxing and in one cell of its face, in NbO₂, Nb₂O at 2.1 Å"], "other_endings": ["in the same DFT with BaNb₄O₆ ending in BaO, NbO₂ at 2.0 Å, which ranks 1.00 J/m² behind: contact potential +2.46 eV and work of separation 1.46 J/m² (its joined cell's furthest atom, of Nb, moved 1.71 Å; less sure, for a rearranged joined cell)"], "bonding": "shortest distance across 2.17 Å (Nb–O, the film's atom first); contacts within 1.17 times their covalent radii and 0.7 Å of both atoms' shortest: Nb–O 9.2 per nm² at 2.17–2.19 Å, Nb–Nb 5.7 per nm² at 2.63–3.32 Å", "structure": {"cell_A": [[4.181, 8.362, 0.0], [-8.362, 4.181, 0.0], [0.0, 0.0, 40.32]], "symbols": "Ba O O O Nb Nb Nb O Nb O O Ba O O O Nb Nb Nb O Nb O O Ba O O O Nb Nb Nb O Nb O O Ba O O O Nb Nb Nb O Nb O O Ba O O O Nb Nb Nb O Nb O O Ba O O O Nb Nb Nb O Nb O O Ba O O O Nb Nb Nb O Nb O O Ba O O O Nb Nb Nb O Nb O O Ba O O O Nb Nb Nb O Nb O O Ba O O O Nb Nb Nb O Nb O O Nb Nb Nb Nb Nb Nb Nb Nb Nb Nb Nb Nb Nb Nb Nb Nb Nb Nb Nb Nb Nb Nb Nb Nb Nb Nb Nb Nb Nb Nb Nb Nb Nb Nb Nb Nb Nb Nb Nb Nb Nb Nb Nb Nb Nb Nb Nb Nb Nb Nb Nb Nb Nb Nb Nb Nb", "substrate_atoms": 110, "positions_from_the_learned_potential_A": [[-4.18, 4.18, 7.2], [-2.1, 6.27, 7.09], [-4.18, 6.27, 9.04], [-2.09, 4.18, 9.04], [-2.09, 6.27, 9.13], [-4.18, 6.27, 11.17], [-2.09, 4.18, 11.17], [-4.18, 4.18, 11.14], [-2.09, 6.27, 13.18], [-4.18, 6.27, 13.28], [-2.09, 4.18, 13.28], [-4.18, 4.18, 15.26], [-2.09, 6.27, 15.26], [-4.18, 6.27, 17.25], [-2.09, 4.18, 17.26], [-2.09, 6.27, 17.34], [-4.19, 6.28, 19.35], [-2.1, 4.16, 19.35], [-4.18, 4.19, 19.33], [-2.09, 6.27, 21.68], [-4.15, 6.49, 21.51], [-2.31, 4.21, 21.51], [-4.18, 8.36, 7.2], [-2.1, 10.45, 7.09], [-4.18, 10.45, 9.04], [-2.09, 8.36, 9.04], [-2.09, 10.45, 9.13], [-4.18, 10.45, 11.17], [-2.09, 8.36, 11.17], [-4.18, 8.36, 11.14], [-2.09, 10.45, 13.18], [-4.18, 10.45, 13.28], [-2.09, 8.36, 13.28], [-4.18, 8.36, 15.26], [-2.09, 10.45, 15.26], [-4.18, 10.46, 17.26], [-2.09, 8.36, 17.26], [-2.09, 10.45, 17.33], [-4.18, 10.45, 19.37], [-2.08, 8.36, 19.35], [-4.17, 8.36, 19.33], [-2.07, 10.39, 21.43], [-4.21, 10.39, 21.49], [-1.88, 8.34, 21.51], [-8.36, 4.18, 7.2], [-6.28, 6.27, 7.09], [-0.0, 2.09, 9.04], [-6.27, 4.18, 9.04], [-6.27, 6.27, 9.13], [-0.0, 2.09, 11.17], [-6.27, 4.18, 11.17], [-4.18, 12.54, 11.14], [-6.27, 6.27, 13.18], [0.0, 2.09, 13.28], [-6.27, 4.18, 13.28], [0.0, 0.0, 15.26], [-6.27, 6.27, 15.26], [-0.0, 2.08, 17.26], [-6.28, 4.18, 17.26], [-6.27, 6.27, 17.33], [-0.0, 2.09, 19.37], [-6.27, 4.18, 19.37], [-4.18, 12.54, 19.41], [-6.2, 6.29, 21.42], [0.04, 2.15, 21.49], [-6.21, 4.15, 21.49], [0.0, 4.18, 7.2], [2.09, 6.27, 7.09], [-0.0, 6.27, 9.04], [2.09, 4.18, 9.04], [2.09, 6.27, 9.13], [-0.0, 6.27, 11.17], [-6.27, 8.36, 11.17], [-0.0, 4.18, 11.14], [2.09, 6.27, 13.18], [0.0, 6.27, 13.28], [2.09, 4.18, 13.28], [0.0, 4.18, 15.26], [2.09, 6.27, 15.26], [-0.0, 6.27, 17.26], [2.09, 4.18, 17.18], [2.09, 6.27, 17.33], [0.01, 6.26, 19.36], [-6.27, 8.36, 19.3], [-0.01, 4.18, 19.34], [2.04, 6.25, 21.43], [-0.02, 6.05, 21.51], [-6.27, 8.36, 21.31], [0.0, 8.36, 7.2], [-2.1, 2.09, 7.09], [-4.18, 2.09, 9.04], [2.09, 8.36, 9.04], [-2.09, 2.09, 9.13], [-0.0, 10.45, 11.17], [2.09, 8.36, 11.17], [-0.0, 8.36, 11.14], [-2.09, 2.09, 13.18], [0.0, 10.45, 13.28], [2.09, 8.36, 13.28], [0.0, 8.36, 15.26], [-2.09, 2.09, 15.26], [0.0, 10.45, 17.18], [2.09, 8.36, 17.26], [-2.09, 2.09, 17.33], [-4.18, 2.09, 19.3], [2.09, 8.36, 19.38], [0.0, 8.35, 19.33], [-2.11, 2.15, 21.42], [-0.0, 10.44, 21.32], [2.03, 8.4, 21.49], [-6.24, 3.13, 33.23], [-5.19, 5.23, 31.77], [-7.28, 6.28, 30.11], [-5.19, 5.23, 28.46], [1.0, 2.13, 26.85], [-5.22, 5.36, 25.19], [0.59, 2.25, 23.57], [-4.15, 7.32, 33.23], [-3.1, 9.41, 31.77], [-5.19, 10.46, 30.11], [-3.1, 9.41, 28.46], [-5.12, 10.42, 26.85], [-2.98, 9.43, 25.18], [-4.74, 10.3, 23.57], [-1.01, 8.36, 33.23], [-4.15, 2.09, 31.77], [-6.23, 3.14, 30.11], [-4.15, 2.09, 28.46], [-6.21, 3.21, 26.85], [-4.15, 2.09, 25.21], [-6.08, 3.61, 23.57], [-2.06, 1.04, 33.23], [-1.01, 3.14, 31.77], [-3.1, 4.19, 30.11], [-1.01, 3.14, 28.46], [-3.08, 4.19, 26.82], [-1.15, 3.11, 25.2], [-3.06, 4.07, 23.55], [-3.1, 4.18, 33.23], [-2.06, 6.27, 31.77], [-4.14, 7.32, 30.11], [-2.06, 6.28, 28.46], [-4.15, 7.3, 26.82], [-2.06, 6.28, 25.0], [-4.27, 7.26, 23.54], [0.03, 5.22, 33.23], [1.08, 7.32, 31.77], [-1.01, 8.37, 30.11], [1.08, 7.32, 28.46], [-1.04, 8.36, 26.81], [1.09, 7.19, 25.18], [-1.07, 8.48, 23.53], [-5.19, 10.45, 33.23], [-8.33, 4.18, 31.77], [-2.05, 1.05, 30.11], [-8.33, 4.19, 28.46], [2.09, 9.33, 26.85], [-8.33, 4.18, 25.14], [1.97, 8.94, 23.57], [-7.28, 6.27, 33.23], [-6.24, 8.36, 31.77], [0.04, 5.23, 30.11], [-6.24, 8.37, 28.46], [0.03, 5.25, 26.82], [-6.24, 8.36, 25.21], [0.12, 5.27, 23.54]], "relaxed_positions_A": [[-4.18, 4.18, 7.2], [-2.1, 6.27, 7.09], [-4.18, 6.27, 9.04], [-2.09, 4.18, 9.04], [-2.09, 6.27, 9.13], [-4.18, 6.27, 11.17], [-2.09, 4.18, 11.17], [-4.18, 4.18, 11.14], [-2.09, 6.27, 13.18], [-4.18, 6.27, 13.28], [-2.09, 4.18, 13.28], [-4.18, 4.18, 15.26], [-2.09, 6.27, 15.26], [-4.18, 6.28, 17.25], [-2.09, 4.18, 17.25], [-2.09, 6.27, 17.35], [-4.17, 6.28, 19.34], [-2.1, 4.19, 19.34], [-4.18, 4.19, 19.39], [-2.09, 6.27, 21.73], [-4.15, 6.45, 21.49], [-2.27, 4.21, 21.49], [-4.18, 8.36, 7.2], [-2.1, 10.45, 7.09], [-4.18, 10.45, 9.04], [-2.09, 8.36, 9.04], [-2.09, 10.45, 9.13], [-4.18, 10.45, 11.17], [-2.09, 8.36, 11.17], [-4.18, 8.36, 11.14], [-2.09, 10.45, 13.18], [-4.18, 10.45, 13.28], [-2.09, 8.36, 13.28], [-4.18, 8.36, 15.26], [-2.09, 10.45, 15.26], [-4.18, 10.46, 17.27], [-2.08, 8.36, 17.25], [-2.09, 10.45, 17.36], [-4.17, 10.45, 19.37], [-2.08, 8.36, 19.34], [-4.17, 8.36, 19.39], [-2.08, 10.38, 21.44], [-4.21, 10.41, 21.48], [-1.91, 8.33, 21.49], [-8.36, 4.18, 7.2], [-6.28, 6.27, 7.09], [-0.0, 2.09, 9.04], [-6.27, 4.18, 9.04], [-6.27, 6.27, 9.13], [-0.0, 2.09, 11.17], [-6.27, 4.18, 11.17], [-4.18, 12.54, 11.14], [-6.27, 6.27, 13.18], [0.0, 2.09, 13.28], [-6.27, 4.18, 13.28], [0.0, 0.0, 15.26], [-6.27, 6.27, 15.26], [-0.0, 2.08, 17.27], [-6.28, 4.18, 17.27], [-6.27, 6.27, 17.36], [-0.01, 2.09, 19.38], [-6.27, 4.19, 19.37], [-4.18, 12.54, 19.44], [-6.2, 6.28, 21.44], [0.03, 2.13, 21.48], [-6.23, 4.15, 21.48], [0.0, 4.18, 7.2], [2.09, 6.27, 7.09], [-0.0, 6.27, 9.04], [2.09, 4.18, 9.04], [2.09, 6.27, 9.13], [-0.0, 6.27, 11.17], [-6.27, 8.36, 11.17], [-0.0, 4.18, 11.14], [2.09, 6.27, 13.18], [0.0, 6.27, 13.28], [2.09, 4.18, 13.28], [0.0, 4.18, 15.26], [2.09, 6.27, 15.26], [-0.0, 6.27, 17.25], [2.09, 4.18, 17.21], [2.09, 6.27, 17.36], [-0.0, 6.27, 19.34], [-6.27, 8.36, 19.32], [-0.01, 4.18, 19.39], [2.03, 6.27, 21.45], [-0.02, 6.09, 21.49], [-6.27, 8.36, 21.34], [0.0, 8.36, 7.2], [-2.1, 2.09, 7.09], [-4.18, 2.09, 9.04], [2.09, 8.36, 9.04], [-2.09, 2.09, 9.13], [-0.0, 10.45, 11.17], [2.09, 8.36, 11.17], [-0.0, 8.36, 11.14], [-2.09, 2.09, 13.18], [0.0, 10.45, 13.28], [2.09, 8.36, 13.28], [0.0, 8.36, 15.26], [-2.09, 2.09, 15.26], [0.0, 10.45, 17.21], [2.1, 8.36, 17.27], [-2.09, 2.09, 17.36], [-4.18, 2.09, 19.32], [2.09, 8.36, 19.38], [-0.0, 8.35, 19.39], [-2.1, 2.16, 21.44], [0.0, 10.45, 21.34], [2.05, 8.39, 21.48], [-6.26, 3.13, 33.26], [-5.21, 5.23, 31.8], [-7.3, 6.27, 30.15], [-5.21, 5.23, 28.49], [1.02, 2.12, 26.88], [-5.21, 5.33, 25.22], [0.62, 2.22, 23.57], [-4.17, 7.31, 33.26], [-3.12, 9.41, 31.8], [-5.21, 10.45, 30.15], [-3.12, 9.41, 28.49], [-5.17, 10.43, 26.88], [-3.02, 9.41, 25.22], [-4.78, 10.32, 23.57], [-1.03, 8.36, 33.26], [-4.17, 2.09, 31.8], [-6.25, 3.14, 30.15], [-4.17, 2.09, 28.49], [-6.23, 3.17, 26.88], [-4.17, 2.09, 25.24], [-6.12, 3.57, 23.57], [-2.08, 1.04, 33.26], [-1.03, 3.14, 31.8], [-3.12, 4.18, 30.15], [-1.03, 3.14, 28.49], [-3.09, 4.19, 26.86], [-1.13, 3.14, 25.22], [-3.04, 4.04, 23.53], [-3.12, 4.18, 33.26], [-2.08, 6.27, 31.8], [-4.16, 7.32, 30.15], [-2.08, 6.27, 28.49], [-4.16, 7.28, 26.86], [-2.08, 6.27, 25.05], [-4.31, 7.23, 23.53], [0.01, 5.22, 33.26], [1.06, 7.32, 31.8], [-1.03, 8.36, 30.15], [1.06, 7.32, 28.49], [-1.07, 8.36, 26.85], [1.06, 7.22, 25.22], [-1.12, 8.5, 23.53], [-5.21, 10.45, 33.26], [-8.35, 4.18, 31.8], [-2.07, 1.05, 30.15], [-8.35, 4.18, 28.49], [2.08, 9.37, 26.88], [-8.35, 4.18, 25.2], [1.97, 8.97, 23.57], [-7.3, 6.27, 33.26], [-6.26, 8.36, 31.8], [0.02, 5.23, 30.15], [-6.26, 8.36, 28.49], [0.01, 5.26, 26.86], [-6.26, 8.36, 25.24], [0.15, 5.31, 23.53]], "largest_force_eV_per_A": 0.024}, "run_times": ["structure search with the learned potential PET-MAD and D3 (166 atoms): 285 s on 16 vCPUs (AMD EPYC).", "r²SCAN+rVV10 relaxation of a slab in our DFT code, 6 runs (56 to 166 atoms): 35 to 1,824 s each on 16 vCPUs (AMD EPYC, Intel Xeon).", "r²SCAN+rVV10 single point of a slab in our DFT code, 2 runs (166 atoms): 163 to 167 s each on 60 vCPUs (AMD EPYC).", "r²SCAN+rVV10 single point of a slab in our DFT code, 3 runs (56 to 110 atoms): 23 to 198 s each on 16 vCPUs (AMD EPYC, Intel Xeon)."]}